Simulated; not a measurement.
{"formula": "Ra2CaCu2HgO6", "space_group": "P4/mmm", "property": "effective masses", "method": {"name": "r²SCAN without spin–orbit coupling or phonons, as the bare bands' conductivity masses, averaged over each edge's carriers at 300 K", "program": "The DFT code and BoltzTraP2 26.3.1", "known_error": "We have no test on magnets, whose masses depend strongly on the functional."}, "notes": ["A carrier's mass is the harmonic mean over directions.", "The distance to the next band is the least at one k-point, among the states within 0.1 eV of the edge.", "The moments are held in their order, which a real crystal may have lost at 300 K. Another order, even of nearly the same energy, can halve or double a heavy mass.", "Values are capped at 50 mₑ. A heavier mass is only rough, and the interpolation's noise can make it far too light.", "The remaining notes are on the crystal's structure and ground state.", "Nearly all the compounds of Ra from which the hull is built are copies of like elements' compounds, so a missing competing phase is likelier than usual.", "r²SCAN binds monovalent Cu in oxides too weakly against divalent Cu and the metal, by about 0.1 eV for each Cu atom in our test against measurement. So it makes Cu₂O unstable against CuO and Cu, though the real one is stable.", "r²SCAN can choose the wrong magnetic order, or give one to a crystal that really has none."], "caution": "Some of these results are doubtful; see the notes after them.", "structure": {"cell": {"a": 3.894, "c": 13.12}, "sites": [["Ra", "2g", 0, 0, 0.2714], ["Ca", "1a", 0, 0, 0], ["Cu", "2h", 0.5, 0.5, 0.1126], ["Hg", "1d", 0.5, 0.5, 0.5], ["O", "2h", 0.5, 0.5, 0.3497], ["O", "4i", 0, 0.5, 0.1179]], "relaxed_in": "r²SCAN", "starting_structure": "a guess, made by putting other elements into another crystal's structure, with its cell estimated from like compounds, by learned potentials and a fit to DFT's volumes"}, "values": {"electron_mass_mₑ": 0.87, "electron_masses_by_direction_mₑ": {"in the ab plane": 0.58, "along c": 48}, "electron_density_of_states_mass_mₑ": 2.1, "effective_density_of_conduction_states_at_300_K_per_cm3": 7.7e+19, "distance_to_the_next_conduction_band_of_its_spin_eV": 0.0, "hole_mass_mₑ": 0.48, "hole_masses_by_direction_mₑ": {"in the ab plane": 0.32, "along c": "over 50"}, "hole_density_of_states_mass_mₑ": 2.7, "effective_density_of_valence_states_at_300_K_per_cm3": 1.1e+20, "distance_to_the_next_valence_band_of_its_spin_eV": 0.0}, "ground_state": {"method": "r²SCAN", "program": "dft", "energy_above_hull_meV_per_atom": 1, "magnetic_order": "antiferromagnetic"}, "notes_on_the_results": {"notes": ["Two bands of one spin meet at the conduction bottom, to within 5 meV.", "Holes: 0.32 mₑ in the ab plane and over 12000 along c, with a harmonic mean of 0.48. Their density-of-states mass, with all bands and valleys, is 2.69 mₑ. Two bands of one spin meet at the edge, to within 5 meV.", "The gap of these bands, 0.24 eV, is well under HSE06's, 1.64, but HSE06 can overstate the gaps of such compounds, so either may be the nearer.", "The magnetic cell is twice as large as the crystal's primitive cell. That folds the bands, so the next band can be the same one, brought from another wavevector.", "The remaining notes are on the crystal's structure and ground state.", "Without a U, the gap in r²SCAN of a compound with moments on an open d shell can be several times too narrow."]}, "run_times": {"this_property": ["r²SCAN single point with band energies, 7 runs (24 atoms, 100 k-points, spin-polarised): from 18 s (bands at 1 k-point) to 8.6 min (bands at 320 k-points) on 16 vCPUs, summing to 23 min.", "BoltzTraP2, band interpolation and Boltzmann transport (24 atoms, 12 bands, 527 irreducible k-points): 9 s on 4 vCPUs (AMD EPYC).", "Together these used 6.3 vCPU-hours."]}}